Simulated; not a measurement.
{"formula": "K3GdAs2S8", "space_group": "C2/c", "property": "refractive index and optical absorption", "method": {"name": "r²SCAN+rVV10 by independent particles, moved to HSE06's gap, without excitons, local fields, phonons or spin–orbit coupling", "program": "dft", "known_error": "We have no test on magnets, and in our tests on 54 other crystals with direct gaps over 1.2 eV, it missed the refractive index measured below the gap by 3% on average."}, "notes": ["The onsets share the error of HSE06's gap. In our tests on 150 semiconductors to which it gave 1 to 4 eV, HSE06 missed the measured gap by 0.3 eV on average, and was up to about 1 eV too narrow in ionic ones.", "Coordinates of k are in the reciprocal axes of the conventional cell.", "The remaining notes are on the crystal's structure and ground state.", "The gap in r²SCAN+rVV10 is typically 20 to 30% too narrow, by our tests.", "r²SCAN+rVV10 can choose the wrong magnetic order, or give one to a crystal that really has none."], "caution": "The crystal's structure or ground state is in some doubt; see the notes after the results.", "values": {"refractive_index_at_long_wavelengths": 2.12, "electronic_permittivity": 4.49, "refractive_index_at_589_nm": 2.22, "refractive_index_at_589_nm_by_polarisation": {"at 31° from a": 2.14, "at 58° from c": 2.24, "along b": 2.27}, "birefringence_at_long_wavelengths": 0.102, "birefringence_at_589_nm": 0.135, "abbe_number": 15, "onset_of_direct_absorption_at_1_per_μm_eV": 3.16, "onset_above_band_gap_eV": 0.41, "onset_of_direct_absorption_at_10_per_μm_eV": 3.59, "direct_absorption_at_589_nm_per_μm": 0, "efficiency_of_an_ideal_solar_cell_0.5_μm_thick_by_direct_absorption_percent": 2.9}, "structure": {"cell": {"a": 10.343, "b": 18.551, "c": 8.746, "beta": 116.52}, "sites": [["K", "4a", 0, 0, 0], ["K", "4e", 0, 0.236, 0.25], ["K", "4e", 0, 0.4951, 0.25], ["Gd", "4e", 0, 0.7436, 0.25], ["As", "8f", 0.2192, 0.3781, 0.1034], ["S", "8f", 0.0122, 0.3568, 0.5186], ["S", "8f", 0.182, 0.1759, 0.65], ["S", "8f", 0.2001, 0.172, 0.0626], ["S", "8f", 0.246, 0.0085, 0.8726]], "relaxed_in": "r²SCAN+rVV10", "starting_structure": "a measured one from the Crystallography Open Database"}, "ground_state": {"method": "r²SCAN+rVV10", "program": "dft", "energy_above_hull_meV_per_atom": 0, "magnetic_order": "ferromagnetic", "kind_of_order_is_decided_in_this_method": false}, "notes_on_the_results": {"notes": ["Every transition is moved up by 0.77 eV, which makes the least direct gap 2.89 eV, as in HSE06. The band gap in HSE06 is 2.75 eV, and without phonons nothing is absorbed between the two.", "The transition across r²SCAN+rVV10's least direct gap, at the zone-boundary point k = (0, 1, 0), is forbidden or nearly so: its Kane energy 2|p|²/m is under 0.01 eV. The first transition at that point whose mean Kane energy is 1 eV or more lies 1.08 eV higher.", "Some polarisation reaches 1 per μm at 3.10 eV, and at 3.35 eV all of them do, a spread of 0.25 eV.", "Up to 10 eV, the mean ε₂, smoothed, has peaks of 2.2 at 4.0 eV, 7.9 at 7.7 eV and 5.8 at 9.5 eV.", "Sunlight (AM1.5G) offers 3.6 mA/cm² above the band gap of 2.75 eV, of which a film 500 nm thick on a mirror, with no reflection at its front, absorbs 1.3. With only the radiative loss of a perfect absorber with that gap, a film's efficiency would be 2.9%.", "In a magnet one shift for all transitions is crude, and those within an ion's own shell, which colour many such crystals, are missing. Local fields, which are strong in a molecule or a molecular ion, would lower the index most along its bonds, and can halve the birefringence. r²SCAN+rVV10 misplaces the f levels of Gd, so the transitions from or to them are unreliable.", "The remaining notes are on the crystal's structure and ground state.", "The magnetic order is undecided, since the lowest states are too close to rank with confidence."]}, "run_times": {"this_property": ["HSE06 single point (28 atoms, 12 k-points, spin-polarised): 4.7 min on 32 vCPUs (AMD EPYC).", "r²SCAN+rVV10 single point with independent-particle optics, 2 runs (28 atoms, 48 k-points, spin-polarised): 1.9 min (1 k-point for the optics, 74 empty bands) and 35 min (158 empty bands) on 16 vCPUs (AMD EPYC).", "Together these used 12 vCPU-hours."]}}